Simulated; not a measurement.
{"formula": "Ag2GaAlO4", "space_group": "I-4", "property": "band gap", "method": {"name": "HSE06, without phonons or spin–orbit coupling, but for the values that name the coupling", "program": "dft", "known_error": "In our tests on 80 compounds of Cu or Ag, HSE06 missed the measured gap by 0.35 eV on average, and was usually too narrow."}, "notes": ["HSE06's band edges were sought on its k-mesh, at points where the ground state's bands lie at or near their edges, and where its own levels pointed to a narrower gap. So a place that symmetry doesn't fix is usually taken from those bands, and is only rough.", "Coordinates of k are in the reciprocal axes of the conventional cell."], "structure": {"cell": {"a": 5.042, "c": 8.234}, "sites": [["Ag", "2a", 0, 0, 0], ["Ag", "2c", 0, 0.5, 0.25], ["Ga", "2b", 0, 0, 0.5], ["Al", "2d", 0, 0.5, 0.75], ["O", "8g", 0.1529, 0.2563, 0.6285]], "relaxed_in": "r²SCAN", "starting_structure": "a calculated one from the Alexandria database"}, "values": {"band_gap_eV": 2.0, "gap_type": "indirect", "valence_top_at": "near k = (0.53, 0.02, 0)", "conduction_bottom_at": "Γ", "least_direct_gap_eV": 2.24, "least_direct_gap_at": "Γ", "band_gap_with_spin_orbit_eV": 1.96}, "ground_state": {"method": "r²SCAN", "program": "dft", "energy_above_hull_meV_per_atom": 90, "band_gap_eV": 0.84, "magnetic_order": "none"}, "notes_on_the_results": {"notes": ["The gap with spin–orbit coupling is HSE06's, less the 0.04 eV that the coupling takes from the gap in r²SCAN on this structure."]}, "run_times": {"this_property": ["HSE06 single point with band energies (8 atoms, 128 k-points, bands at 1 k-point): 22 s on 16 vCPUs (AMD EPYC).", "r²SCAN+SOC single point with band energies (8 atoms, 128 k-points, with a search for the band edges over many further k-points): 14 s on 16 vCPUs (AMD EPYC).", "Together these used 9.6 vCPU-minutes.", "Of these, the runs added for a study of the band edges with spin–orbit coupling (methods run: r²SCAN+SOC) used 3.7 vCPU-minutes.", "A calculation may also rest on runs that weren't added for it."]}}